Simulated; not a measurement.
{"formula": "K2CeTe3O12", "space_group": "R-3m", "property": "electric field gradients and quadrupole couplings", "method": {"name": "r²SCAN", "program": "dft", "known_error": "In our tests on 74 crystals, 83 quadrupole couplings of various elements lay typically 10% from the measured ones, and within 25% four times in five, though small ones can be far off."}, "notes": ["The gradients are for atoms at rest. Vzz is the tensor's principal value of largest size. A coupling is the size of eQVzz/h, for the isotope's tabulated quadrupole moment Q (Stone, IAEA, INDC(NDS)-0833, 2021). A site's number counts its element's sites in the structure's order.", "Spin–orbit coupling is left out, which can move the gradients at and beside Ce and Te. In our tests it moved some heavy elements' by next to nothing, and Bi's in Bi₂Se₃ by over half.", "The remaining notes are on the crystal's structure and ground state.", "The gap in r²SCAN is typically 20 to 30% too narrow, by our tests."], "caution": "The crystal's structure or ground state is in some doubt; see the notes after the results.", "values": {"sites": {"K": {"Vzz_1e21_V_per_m2": 0.21, "asymmetry": 0.0, "Vzz_axis": "along c", "isotope": "39K", "quadrupole_coupling_size_MHz": 0.299, "highest_NQR_line_MHz": 0.15}, "Ce": {"Vzz_1e21_V_per_m2": -19.7, "asymmetry": 0.0}, "Te": {"Vzz_1e21_V_per_m2": -19.9, "asymmetry": 0.25}, "O1": {"Vzz_1e21_V_per_m2": 13.9, "asymmetry": 0.64, "isotope": "17O", "quadrupole_coupling_size_MHz": 8.62, "highest_NQR_line_MHz": 2.42}, "O2": {"Vzz_1e21_V_per_m2": 12.7, "asymmetry": 0.07, "isotope": "17O", "quadrupole_coupling_size_MHz": 7.87, "highest_NQR_line_MHz": 2.36}}}, "structure": {"cell": {"a": 7.256, "c": 19.192}, "sites": [["K", "6c", 0, 0, 0.3964], ["Ce", "3a", 0, 0, 0], ["Te", "9d", 0.5, 0, 0.5], ["O", "18h", 0.1329, 0.8671, 0.1834], ["O", "18h", 0.1395, 0.8605, 0.9294]], "relaxed_in": "r²SCAN", "starting_structure": "a calculated one from the Alexandria database"}, "ground_state": {"method": "r²SCAN", "program": "dft", "energy_above_hull_meV_per_atom": 41, "magnetic_order": "none"}, "notes_on_the_results": {"notes": ["The remaining notes are on the crystal's structure and ground state.", "The crystal lies 41 meV per atom above another structure of this formula, one built by analogy with a form of K₂ThTe₃O₁₂, in space group Pnma."]}, "run_times": {"this_property": ["r²SCAN single point with electric field gradients (18 atoms, 5×5×5 k-mesh): 32 s on 4 vCPUs (Intel Xeon)."]}}